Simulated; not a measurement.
{"formula": "C12H10N4", "space_group": "P2_1/c", "property": "Bader charges", "method": {"name": "r²SCAN+rVV10, with Bader's analysis of the density", "program": "our DFT code", "known_error": "In our tests on over 100 crystals, our DFT code's and VASP's mean charges of an element differed by 0.01 e in the median, and by about 0.3 e at most, in perchlorates, where our DFT code's match a calculation with all the electrons."}, "notes": ["Sites are numbered by element in the order of the structure's list, and are given only where an element's atoms differ by 0.05 e or more.", "A Bader charge is not an oxidation state: in a salt it's usually smaller, and in an alloy it also counts how the atoms share the space.", "Our own script averages the atoms' charges, and gives any maximum of the density on a bond between two like atoms of a non-metal or metalloid to those atoms.", "The remaining notes are on the crystal's structure and ground state.", "In a crystal of molecules, the gap in r²SCAN+rVV10 was typically 35 to 45% narrower than by G₀W₀ in our tests."], "values": {"mean_charges_e": {"C": 0.28, "H": 0.09, "N": -1.05}, "charges_of_unlike_sites_e": {"C1": 0.56, "C2": -0.05, "C3": 0.54, "C4": -0.01, "C5": -0.03, "C6": 0.67, "N1": -1.28, "N2": -0.82}, "mean_basin_volumes_Å3": {"C": 10.0, "H": 6.3, "N": 15.9}}, "structure": {"cell": {"a": 3.66, "b": 10.826, "c": 12.586, "beta": 89.9}, "sites": [["C", "4e", 0.0258, 0.2394, 0.1554], ["C", "4e", 0.1044, 0.2261, 0.2628], ["C", "4e", 0.2302, 0.0443, 0.1187], ["C", "4e", 0.2575, 0.1157, 0.2985], ["C", "4e", 0.3216, 0.0228, 0.2237], ["C", "4e", 0.3442, 0.1015, 0.4104], ["H", "4e", 0.0925, 0.6753, 0.8744], ["H", "4e", 0.0482, 0.1998, 0.8186], ["H", "4e", 0.2713, 0.5273, 0.5594], ["H", "4e", 0.3015, 0.1806, 0.4631], ["H", "4e", 0.4445, 0.5637, 0.748], ["N", "4e", 0.0865, 0.1507, 0.0837], ["N", "4e", 0.4668, 0.5019, 0.946]], "relaxed_in": "r²SCAN+rVV10", "starting_structure": "a measured one from the Crystallography Open Database"}, "ground_state": {"method": "r²SCAN+rVV10", "program": "our DFT code", "energy_above_hull_meV_per_atom": 278, "magnetic_order": "none"}, "notes_on_the_results": {"notes": ["The remaining notes are on the crystal's structure and ground state.", "Its volume ends 8% smaller than in the measured structure from which it began. The calculation leaves out thermal and zero-point expansion."]}, "run_times": {"this_property": ["Our DFT code, r²SCAN+rVV10 single point with Bader charges (52 atoms, 90 k-points): 21 s on 16 vCPUs (AMD EPYC)."]}}